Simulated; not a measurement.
{"material": "amorphous Hf₀.₈Si₀.₂O₁.₇₁N₀.₁₉ on GaN", "family": "amorphous insulators on GaN and silicon carbide", "design": {"channel": "GaN", "host": "Hf", "guest": "Si", "share": 0.2, "nitrogen": 0.1}, "what": "one cell of amorphous Hf₀.₈Si₀.₂O₁.₇₁N₀.₁₉", "formula": "Hf28N6O61Si7", "method": "Quenched from the melt with the learned potential PET-MAD, which also gave the vibrations, and relaxed with its cell in r²SCAN (our DFT code). The gap with vibrations is from one snapshot, so its difference from the gap at rest is noisy. A gap is at Γ. It passes over one filled level for every 20 anions, and up to as many empty ones that are spread over fewer than ten atoms. The optical permittivity is from r²SCAN in VASP.", "check_against_measurements": {"summary": "Barriers for holes were compared with 18 photoemission values from three groups, mostly of simple oxides on GaN. A change of insulator within one group's values was 0.63 eV off, against 1.03 eV for predicting no change, but among the metal oxides alone it was hardly better than predicting no change. Barriers for electrons failed the same check (1.6 eV off, no better than no change), and oxynitrides, the interface's own dipole and the other properties are unchecked.", "properties": {"barrier for holes": {"bar": "missed, with an error in a change of 0.63 eV, where 0.5 was allowed and predicting no change gives 1.03", "least_change_taken_as_resolved": "0.65 eV"}}, "failed": {"barrier for electrons": "an error in a change of 1.63 eV, against a bar of 0.50 and 1.60 for predicting no change"}}, "known_limit": "Against 12 measured cases on GaN and SiC, ten of this method's conduction edges were within about 0.8 eV, as often high as low. MgO's was about 3 eV too low, and that of an oxide of Al and Ti 1.5 eV too high. So a change in the barrier for electrons between insulators was no better than predicting none.", "caveats": ["By our own rule, a cell is partly crystallised if its cations' strongest Bragg peak is over half a perfect crystal's. Glassy ones have 0.15 to 0.4 of it, and some lie between.", "The hybrid's gaps of these glasses can miss those of real films by about 2 eV either way. Silica's is 9.9 eV against a measured 8.9 (Afanas'ev and Stesmans, 2000), and MgO's barriers on GaN are 2.3 eV for holes and 0.1 for electrons, against a measured 1.2 and 2.8 (Supardan and colleagues, 2019)."], "quench_ps": 13.8, "partly_crystallised": false, "density_g_cm3": 7.726, "optical_permittivity_zz": 3.912, "gap_ev": {"r2scan": 4.255, "hse06": 5.229, "dielectric_dependent_pbe0": 6.041, "dielectric_dependent_pbe0_with_vibrations": 5.986}, "cations": {"Hf": {"anions_around": 6.429, "median_bond_angstrom": 2.133}, "Si": {"anions_around": 4.0, "median_bond_angstrom": 1.631}}, "largest_force_left_ev_angstrom": 0.055, "structure_from_learned_potential": {"lattice_angstrom": [[11.039, 0.0, 0.0], [0.0, 11.039, 0.0], [0.0, 0.0, 11.039]], "sites_fractional": [["O", 0.525, 0.3168, 0.6947], ["Hf", 0.0839, 0.4163, 0.1921], ["Hf", 0.2688, 0.9306, 0.7514], ["Hf", 0.8174, 0.3898, 0.0522], ["O", 0.2152, 0.1547, 0.114], ["O", 0.702, 0.2826, 0.9745], ["O", 0.6588, 0.2034, 0.5217], ["Hf", 0.6578, 0.0123, 0.7782], ["Hf", 0.9664, 0.1284, 0.116], ["Si", 0.5234, 0.862, 0.6123], ["O", 0.7483, 0.3885, 0.6588], ["O", 0.588, 0.5469, 0.8222], ["Hf", 0.1352, 0.3071, 0.6673], ["Hf", 0.3735, 0.3581, 0.1107], ["O", 0.7083, 0.173, 0.7455], ["O", 0.3438, 0.7743, 0.8515], ["O", 0.6776, 0.4956, 0.1243], ["O", 0.9862, 0.3159, 0.0453], ["Hf", 0.2637, 0.798, 0.4839], ["O", 0.2025, 0.4188, 0.0477], ["Hf", 0.2248, 0.162, 0.9299], ["Hf", 0.8405, 0.8314, 0.6181], ["O", 0.0702, 0.4601, 0.3941], ["O", 0.2203, 0.7904, 0.1014], ["N", 0.6199, 0.7686, 0.8815], ["O", 0.8952, 0.4546, 0.2561], ["O", 0.1695, 0.5954, 0.212], ["Si", 0.6143, 0.6774, 0.7574], ["O", 0.4607, 0.8806, 0.4849], ["Hf", 0.3337, 0.6726, 0.218], ["N", 0.6163, 0.0012, 0.9571], ["O", 0.873, 0.4721, 0.8826], ["Hf", 0.7753, 0.8699, 0.9809], ["N", 0.8272, 0.9376, 0.8025], ["O", 0.1017, 0.796, 0.4204], ["O", 0.5151, 0.7213, 0.6555], ["O", 0.4486, 0.9428, 0.1334], ["Hf", 0.9861, 0.9072, 0.345], ["O", 0.0908, 0.8837, 0.7982], ["O", 0.3184, 0.6235, 0.4084], ["N", 0.2693, 0.3532, 0.2823], ["O", 0.3275, 0.5341, 0.7888], ["Hf", 0.9864, 0.0446, 0.774], ["O", 0.6157, 0.0889, 0.2717], ["O", 0.9471, 0.7767, 0.9562], ["O", 0.824, 0.0106, 0.0837], ["Hf", 0.2013, 0.1813, 0.3241], ["O", 0.8012, 0.2272, 0.1721], ["O", 0.6305, 0.3544, 0.3153], ["Hf", 0.7546, 0.7298, 0.2851], ["O", 0.0973, 0.0417, 0.405], ["N", 0.309, 0.994, 0.9448], ["Si", 0.6041, 0.4834, 0.2587], ["O", 0.0343, 0.4542, 0.7058], ["O", 0.8815, 0.3005, 0.4387], ["O", 0.241, 0.7269, 0.6599], ["O", 0.2746, 0.397, 0.5949], ["O", 0.8625, 0.0644, 0.3679], ["O", 0.1824, 0.101, 0.7522], ["Hf", 0.4927, 0.9576, 0.311], ["O", 0.7229, 0.7305, 0.0964], ["O", 0.3323, 0.8312, 0.302], ["O", 0.0298, 0.1005, 0.9436], ["O", 0.042, 0.2364, 0.2532], ["O", 0.6657, 0.9048, 0.6133], ["Hf", 0.4643, 0.8781, 0.9628], ["Hf", 0.2463, 0.4597, 0.4321], ["Hf", 0.7277, 0.2062, 0.3556], ["Si", 0.2636, 0.6633, 0.793], ["O", 0.4935, 0.23, 0.1205], ["O", 0.2585, 0.9492, 0.5783], ["Hf", 0.2619, 0.9705, 0.1379], ["Si", 0.9212, 0.44, 0.4009], ["O", 0.8414, 0.8081, 0.4365], ["Hf", 0.8609, 0.5175, 0.6857], ["O", 0.4686, 0.4724, 0.9988], ["Hf", 0.6457, 0.1465, 0.0813], ["O", 0.7398, 0.6684, 0.6807], ["O", 0.9943, 0.5409, 0.0688], ["Hf", 0.0576, 0.7066, 0.1028], ["O", 0.3679, 0.2767, 0.9216], ["O", 0.9355, 0.7691, 0.2205], ["Hf", 0.9754, 0.1427, 0.4929], ["N", 0.1296, 0.6453, 0.8753], ["O", 0.4606, 0.5118, 0.2247], ["O", 0.6243, 0.8404, 0.2967], ["O", 0.4555, 0.7159, 0.0738], ["O", 0.9535, 0.7116, 0.7107], ["O", 0.8774, 0.5329, 0.5032], ["Si", 0.6581, 0.2743, 0.6507], ["O", 0.1352, 0.2433, 0.4906], ["O", 0.4726, 0.9489, 0.7249], ["O", 0.9755, 0.1977, 0.6721], ["Hf", 0.589, 0.6185, 0.0078], ["Hf", 0.062, 0.4607, 0.9085], ["Hf", 0.447, 0.41, 0.8259], ["O", 0.0657, 0.9777, 0.1824], ["O", 0.6601, 0.5906, 0.3392], ["O", 0.9494, 0.9765, 0.5914], ["O", 0.148, 0.3126, 0.8459], ["O", 0.3321, 0.0611, 0.2981], ["Si", 0.0276, 0.7522, 0.8314]]}, "structure_after_r2scan": {"lattice_angstrom": [[10.993, -0.124, 0.106], [-0.124, 11.103, 0.1], [0.106, 0.1, 11.016]], "sites_fractional": [["O", 0.5298, 0.3174, 0.6976], ["Hf", 0.0837, 0.4188, 0.194], ["Hf", 0.2705, 0.9479, 0.7548], ["Hf", 0.8191, 0.3896, 0.0499], ["O", 0.2268, 0.1643, 0.1154], ["O", 0.7088, 0.2768, 0.974], ["O", 0.661, 0.2057, 0.5265], ["Hf", 0.6581, 0.0162, 0.7772], ["Hf", 0.9604, 0.1325, 0.1196], ["Si", 0.5232, 0.8667, 0.6137], ["O", 0.7545, 0.3921, 0.6593], ["O", 0.5806, 0.5488, 0.8181], ["Hf", 0.1385, 0.3021, 0.6741], ["Hf", 0.3728, 0.3498, 0.107], ["O", 0.7135, 0.1765, 0.7487], ["O", 0.3326, 0.7822, 0.8325], ["O", 0.681, 0.4932, 0.1205], ["O", 0.9869, 0.3157, 0.0481], ["Hf", 0.2651, 0.7812, 0.4852], ["O", 0.205, 0.4218, 0.0489], ["Hf", 0.2207, 0.1656, 0.9323], ["Hf", 0.8389, 0.8344, 0.6183], ["O", 0.0742, 0.4585, 0.3936], ["O", 0.2155, 0.7969, 0.1078], ["N", 0.6163, 0.767, 0.8815], ["O", 0.8979, 0.4585, 0.2589], ["O", 0.1624, 0.5968, 0.2074], ["Si", 0.6124, 0.6798, 0.7559], ["O", 0.4617, 0.885, 0.4867], ["Hf", 0.3316, 0.6616, 0.2192], ["N", 0.6151, 0.9977, 0.9562], ["O", 0.877, 0.4735, 0.8808], ["Hf", 0.7698, 0.8704, 0.9838], ["N", 0.825, 0.9383, 0.8024], ["O", 0.1079, 0.7985, 0.413], ["O", 0.5133, 0.7261, 0.6564], ["O", 0.4472, 0.9351, 0.1303], ["Hf", 0.9906, 0.9102, 0.3487], ["O", 0.0902, 0.8903, 0.7962], ["O", 0.3122, 0.6053, 0.4049], ["N", 0.2768, 0.3516, 0.2842], ["O", 0.3135, 0.5348, 0.8099], ["Hf", 0.982, 0.0454, 0.7751], ["O", 0.6122, 0.0898, 0.2746], ["O", 0.9412, 0.7812, 0.9567], ["O", 0.8187, 0.0116, 0.0858], ["Hf", 0.204, 0.1778, 0.3178], ["O", 0.7996, 0.2293, 0.1751], ["O", 0.6274, 0.3535, 0.3152], ["Hf", 0.7569, 0.7328, 0.2851], ["O", 0.0998, 0.0462, 0.413], ["N", 0.3068, 0.9976, 0.9456], ["Si", 0.6077, 0.4827, 0.2562], ["O", 0.0403, 0.4539, 0.7043], ["O", 0.8809, 0.3041, 0.4403], ["O", 0.232, 0.6861, 0.6428], ["O", 0.2899, 0.3869, 0.6112], ["O", 0.8642, 0.0696, 0.3681], ["O", 0.1881, 0.1132, 0.7479], ["Hf", 0.4913, 0.9504, 0.3093], ["O", 0.7157, 0.7293, 0.0984], ["O", 0.3464, 0.8126, 0.3068], ["O", 0.0278, 0.1001, 0.9457], ["O", 0.0438, 0.2361, 0.2557], ["O", 0.6671, 0.9082, 0.6139], ["Hf", 0.4592, 0.874, 0.9596], ["Hf", 0.2472, 0.4403, 0.4424], ["Hf", 0.725, 0.2068, 0.3565], ["Si", 0.2546, 0.6632, 0.7858], ["O", 0.4932, 0.2239, 0.1154], ["O", 0.2572, 0.9275, 0.5838], ["Hf", 0.2624, 0.9724, 0.1354], ["Si", 0.9239, 0.4435, 0.4034], ["O", 0.844, 0.8106, 0.4368], ["Hf", 0.8682, 0.5216, 0.6869], ["O", 0.4728, 0.4615, 0.9931], ["Hf", 0.6453, 0.1422, 0.0814], ["O", 0.7395, 0.6695, 0.6797], ["O", 0.9931, 0.5391, 0.0665], ["Hf", 0.0558, 0.7065, 0.0991], ["O", 0.3649, 0.2763, 0.9169], ["O", 0.9367, 0.7776, 0.2168], ["Hf", 0.9763, 0.1491, 0.4908], ["N", 0.1225, 0.6545, 0.8772], ["O", 0.4673, 0.5154, 0.2164], ["O", 0.6303, 0.8442, 0.2973], ["O", 0.4438, 0.7094, 0.0636], ["O", 0.9523, 0.7174, 0.7113], ["O", 0.8841, 0.5381, 0.5036], ["Si", 0.6632, 0.2776, 0.6538], ["O", 0.1413, 0.2533, 0.4887], ["O", 0.4737, 0.9545, 0.7251], ["O", 0.9762, 0.1972, 0.6711], ["Hf", 0.5821, 0.6138, 0.0081], ["Hf", 0.0671, 0.4647, 0.908], ["Hf", 0.4396, 0.4126, 0.8178], ["O", 0.0688, 0.9924, 0.1874], ["O", 0.6641, 0.5887, 0.3367], ["O", 0.9496, 0.9798, 0.5915], ["O", 0.1415, 0.3121, 0.8522], ["O", 0.3286, 0.0499, 0.2962], ["Si", 0.0232, 0.7593, 0.8319]]}, "run_times": ["r²SCAN and HSE06 on the channel's crystal in our DFT code (4 atoms): 11 s on 16 vCPUs (Intel Xeon).", "melt, quench and vibrations of the glass with PET-MAD, 6 runs (102 atoms): 1,653 to 2,771 s each on 4 vCPUs (AMD EPYC).", "r²SCAN relaxation of the glass in our DFT code, 6 runs (102 atoms): 158 to 763 s each on 16 vCPUs (AMD EPYC, Intel Xeon).", "levels of the glass in our DFT code, once with HSE06 and twice with dielectric-dependent PBE0, 6 runs (102 atoms): 410 to 1,127 s each on 16 vCPUs (AMD EPYC, Intel Xeon).", "melt and quench of the insulator on the channel with PET-MAD, 10 runs (287 atoms): 682 to 1,958 s each on 16 vCPUs (AMD EPYC, Intel Xeon).", "r²SCAN relaxation of the stack in our DFT code, 10 runs (377 atoms): 469 to 1,076 s each on 16 vCPUs (AMD EPYC, Intel Xeon)."]}